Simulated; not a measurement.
{"formula": "YAu2", "space_group": "I4/mmm", "property": "relaxed structure and ground state", "method": {"name": "r²SCAN+D3", "program": "dft", "in_general": "The crystal is relaxed with density functional theory in a plane-wave PAW code, using r²SCAN+D3, with spin. That is r²SCAN, a meta-GGA functional, with the D3(BJ) correction for dispersion forces. DFT starts from a learned potential's guess (PET-MAD or PET-OMat) where that lies near the starting structure, and from the starting structure too where the guess goes far. A few collinear magnetic orders are tried wherever a moment survives, and the relaxation keeps the starting symmetry unless such an order lowers it. All this is at 0 K, for perfectly ordered crystals, without zero-point energy, spin–orbit coupling or a Hubbard U. D3 adds an attraction between pairs of atoms, whose strength goes by their elements and their numbers of neighbours. It is used with Becke–Johnson damping and without its three-body term. D4 has one, but its pair terms differ too, since they depend on charges and have other fitted numbers. In the binding between layers, chains or molecules, that difference outweighed the triples in about half of 38 crystals that we compared. For some elements the pairs' strength can change abruptly with the number of neighbours, which put steps of up to 75 meV per atom in the energies of their measured crystals as we scaled the cells. Such steps turned up with Cr, Mn, Fe, Co, Ni, Ge, Mo, Tc, Ru, Pd, In, Sn, W, Re, Tl and Pb, though seldom with some of them."}, "values": {"volume_Å3_per_atom": 20.48, "density_g_per_cm3": 13.05, "formation_energy_eV_per_atom": -0.92, "band_gap_eV": 0.0, "magnetic_order": "none"}, "structure": {"cell": {"a": 3.699, "c": 8.981}, "sites": [["Y", "2a", 0, 0, 0], ["Au", "4e", 0, 0, 0.3342]], "relaxed_in": "r²SCAN+D3", "starting_structure": "a calculated one from the Materials Project", "before_relaxation": {"space_group": "I4/mmm", "cell": {"a": 3.723, "c": 9.031}, "sites": [["Y", "2a", 0, 0, 0], ["Au", "4e", 0, 0, 0.3349]]}}, "notes_on_the_results": {"notes": ["Relaxed YAu₂: space group I4/mmm, 3 atoms in the primitive cell, 20.48 Å³ per atom, 13.05 g/cm³", "Neighbours: Y has 10 Au (2 at 3.00 and 8 at 3.01 Å) and 4 Y at 3.70 Å. Au has 5 Au (1 at 2.98 and 4 at 3.02 Å) and 5 Y (1 at 3.00 and 4 at 3.01 Å).", "Formation energy: −0.920 eV per atom, from hcp Y (space group P6_3/mmc, ferromagnetic in r²SCAN+D3, unlike the real metal; the moments lower it by about 40 meV per atom) and fcc Au (space group Fm-3m).", "Magnetism: no moments. No lower state came from starting with parallel spins.", "Band gap (r²SCAN+D3): none, so it is a metal. The density of states at the Fermi level, averaged over about 0.1 eV, is 0.34 per eV per atom."]}, "run_times": {"this_calculation": ["r²SCAN+D3 single point, 4 runs (3 atoms): from 3 s (147 k-points, spin-polarised) to 5 s (512 k-points, light settings) on 4 vCPUs (AMD EPYC), summing to 17 s.", "r²SCAN+D3 relaxation (3 atoms, 576 k-points, 7 steps): 6 s on 4 vCPUs (AMD EPYC).", "r²SCAN+D3 relaxation (3 atoms, 3,888 k-points, 4 steps): 11 s on 16 vCPUs (Intel Xeon).", "r²SCAN+D3 single point with band energies (3 atoms, 864 k-points, bands at 336 k-points): 7 s on 4 vCPUs (AMD EPYC).", "s-dftd3, D3 dispersion energies at several volumes (3 atoms): 1 s on 4 vCPUs (Intel Xeon).", "Together these used 5.0 vCPU-minutes."]}}